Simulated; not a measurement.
{"formula": "Sc2HfCo", "space_group": "Cmcm", "property": "relaxed structure and formation energy", "method": {"name": "r²SCAN", "program": "dft", "known_error": "On magnetic metals in our tests, it missed measured formation enthalpies by 0.08 eV per atom and volumes by 2% on average. Its competing phases and elements may have used any of our builds. Put on one zero, their energies agreed within 0.13 meV per atom in nine of ten, but about one magnetic run in fifty ended in another state."}, "notes": ["A learned potential took the relaxation's first steps, and DFT finished it. No distortion of lower symmetry was looked for, except any that an order of spins or orbitals brings, so the crystal may be unstable against one.", "The values with spin–orbit coupling rest on a further run, with no atom moved and the spins started along c. All the others leave it out.", "The hull is built from a list of measured and predicted phases of these elements, in the same method. Most of those were relaxed by a learned potential and then loosely by DFT, which in a few left the potential's cell as it was.", "In our tests the cohesive energies of 22 transition metals missed by 0.4 eV per atom on average, and a compound carries its elements' errors in proportion.", "The states at the Fermi level are averaged over about 0.1 eV.", "The formation energy is relative to hcp Sc (ferromagnetic in r²SCAN, unlike the real metal; the moments lower that metal by about 40 meV per Sc atom), hcp Hf and ferromagnetic fcc Co (lower in r²SCAN than its usual form).", "Our list of phases has no other structure of this formula, so none was compared.", "r²SCAN puts the magnetic metals Cr, Fe and Co too low in energy beside many of their compounds, so one that has been made can seem unstable, most of all where that element is among its competing phases. In our tests, the formation energies of CoSb, Co₂P, Zr₂Co, HfCo₂, FeGe, FeSi and Cr₃Si lay about 0.1 to 0.2 eV per atom above measured ones, but those of Pt's alloys with Cr or Fe (CrPt₃, FePt, FePt₃ and Fe₃Pt) lay about as far below."], "caution": "Some of these results are doubtful; see the notes after them.", "structure": {"cell": {"a": 3.265, "b": 10.971, "c": 8.86}, "sites": [["Sc", "8f", 0, 0.1367, 0.0693], ["Hf", "4c", 0, 0.4269, 0.25], ["Co", "4c", 0, 0.7544, 0.25]], "relaxed_in": "r²SCAN", "before_relaxation": {"source": "a calculated one from the Alexandria database", "space_group": "Cmcm", "cell": {"a": 3.284, "b": 10.926, "c": 8.813}, "sites": [["Sc", "8f", 0, 0.1361, 0.0678], ["Hf", "4c", 0, 0.4269, 0.25], ["Co", "4c", 0, 0.7514, 0.25]]}}, "values": {"formation_energy_eV_per_atom": -0.116, "energy_above_hull_meV_per_atom": 90, "cohesive_energy_eV_per_atom": 4.9, "band_gap_eV": 0.0, "states_at_fermi_level_per_eV_per_atom": 0.67, "unenhanced_sommerfeld_coefficient_mJ_per_K2_per_mol_of_atoms": 1.59, "density_g_per_cm3": 6.85, "volume_Å3_per_atom": 19.83, "magnetic_order": "antiferromagnetic", "kind_of_order_is_decided_in_this_method": false, "net_moment_μB_per_formula_unit": 0.0, "formation_energy_with_spin_orbit_eV_per_atom": -0.119, "band_gap_with_spin_orbit_eV": 0.0, "states_at_fermi_level_with_spin_orbit_per_eV_per_atom": 0.68, "dimensions_of_bonding": 3, "is_polar": false, "nearest_neighbours_Å": {"Hf–Co": 2.5, "Sc–Co": 2.63}, "neighbours": {"Sc": "3 Co (2 at 2.63 and 1 at 3.07 Å, the nearest two 77° apart), 6 Sc at 3.20 to 3.26 Å and 4 Hf (2 at 3.24 and 2 at 3.34 Å)", "Hf": "2 Co at 2.50 Å (82° apart), 8 Sc (4 at 3.24 and 4 at 3.34 Å) and 2 Hf at 3.26 Å", "Co": "2 Hf at 2.50 Å and 6 Sc (4 at 2.63 and 2 at 3.07 Å)"}, "shortest_distances_of_other_pairs_Å": {"Co–Co": 3.26}, "lowest_mixture_of_other_formulas": [{"formula": "HfCo", "space_group": "Pm-3m", "share_of_atoms": 0.5, "formation_energy_eV_per_atom": -0.412, "structure_is_from": "the Materials Project"}, {"formula": "Sc", "share_of_atoms": 0.5}], "energy_above_that_mixture_meV_per_atom": 90}, "notes_on_the_results": {"notes": ["The magnetic order is undecided, since the lowest states are too close to rank with confidence. DFT often gives a metal weak moments that the real one lacks, so this one's may not be real."]}, "run_times": {"relaxation_and_ground_state": ["The learned potential PET-OMat, first guess at the structure, which DFT may not use (8 atoms): 8 s on 4 vCPUs (AMD EPYC).", "r²SCAN single point, 7 runs (8 atoms): from 13 s (288 k-points, light settings) to 47 s (288 k-points, spin-polarised, light settings) on 4 vCPUs (AMD EPYC), summing to 3.1 min.", "r²SCAN single point, 8 runs (spin-polarised): from 20 s (16 atoms, 144 k-points, light settings) to 62 s (16 atoms, 320 k-points) on 16 vCPUs (AMD EPYC), summing to 4.6 min.", "r²SCAN relaxation, 3 runs: from 14 s (8 atoms, 288 k-points, 5 steps) to 99 s (16 atoms, 320 k-points, spin-polarised, 4 steps) on 16 vCPUs (AMD EPYC), summing to 2.5 min.", "r²SCAN single point, 4 runs (spin-polarised, light settings): from 2.6 min to 4.7 min (both of those: 32 atoms, 72 k-points) on 16 vCPUs (AMD EPYC), summing to 14 min.", "r²SCAN single point with band energies (16 atoms, 320 k-points, bands at 156 k-points, spin-polarised): 78 s on 16 vCPUs (AMD EPYC).", "r²SCAN single point with density of states (16 atoms, 72 k-points, 576-point k-mesh for the density of states, spin-polarised): 33 s on 16 vCPUs (AMD EPYC).", "r²SCAN+SOC single point with density of states (16 atoms, 72 k-points, 576-point k-mesh for the density of states): 2.8 min on 16 vCPUs (AMD EPYC).", "Together these used 7.2 vCPU-hours."]}}